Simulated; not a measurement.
{"fragment": "Ir(hfac)", "formula": "IrC5HO2F6", "abbreviations": {"hfac": "hexafluoroacetylacetonate, C5HO2F6"}, "face": "Ir(211)", "about": "Part of a network of reactions for the thermal atomic layer deposition of Ir on itself. The slab was cut from the crystal at rev-vdW-DF2's lattice (a = 3.859 Å), and is 8.5 Å thick, with its lowest 50% of atoms held. It has (111) terraces three atoms wide, between (100) steps. In rev-vdW-DF2's tests of this slab with Cl, CO and an adatom, a finer k-mesh than the energies' moved an energy of adsorption by up to 0.008 eV (0.4%), a wider cell (where the site was the same) by 0.009 eV (0.5%), and more held layers by 0.02 eV (1.2%), where the percentages are of those energies' mean size.", "method": "Plane-wave PAW DFT. rev-vdW-DF2 made the structures and vibrations, from starts that learned potentials proposed, and r²SCAN+rVV10, optB88-vdW and RPBE are single points on those structures. optB88-vdW is close kin to rev-vdW-DF2, so their agreement shows little, and RPBE has no dispersion, so it binds large fragments too weakly. A star marks what is adsorbed. Each fragment is alone in its cell on a clean face, where a film that grows is crowded and rough. Energies are electronic, with no zero-point energy unless they say so. The slab is Ir120, with its lowest 60 atoms held, in a cell of 1.82 nm² by 27.5 Å, with a dipole correction. Its k-mesh is 2×2 shifted for structures and 2×2 shifted for energies, which are extrapolated from a Gaussian smearing of 0.2 eV. Each energy had a search for lower electronic states. rev-vdW-DF2's also tested for a magnet, and the other methods have spin only where it found one. Free molecules and solids were relaxed in rev-vdW-DF2 too, in cells and meshes of their own, and each method has one cutoff for them and the slab. Atoms count as bonded within 1.22 times the sum of their covalent radii plus 0.1 Å, and hollows of different stacking aren't told apart. Wavenumbers are with the slab held still, so by the reduced mass the stretch of a bond to one of its atoms is too low, by up to about half where that atom is much the lighter.", "search": "The learned potential PET-MAD relaxed 112 starts, which were made by docking it at random sites. It then tried 96 changes to the lowest. Another learned potential relaxed 144 more starts. DFT relaxed 4 of the proposed structures.", "known_errors": ["Against 9 binding energies of H, O and small molecules on Ru, Rh and Ir, derived from measurements, the mean absolute error was 0.33 eV (29% of the mean size) in rev-vdW-DF2, 0.49 (43%) in r²SCAN+rVV10, 0.33 (29%) in optB88-vdW and 0.29 (25%) in RPBE. In rev-vdW-DF2, all of them were too strong. RPBE's error is mostly that of NH₃ and two alkanes, which it binds too weakly or not at all. In rev-vdW-DF2, 7 differences between them of over 0.2 eV (0.61 on average) were 25% off, and 100% had the right sign. So rev-vdW-DF2 missed our pass mark (0.2 eV and 25%, with differences under 50% off and 85% right in sign). Trends between faces are barely tested. No measured case had a halogen, a precursor or a large ligand, or was on Mo or a compound.", "In all 26 whole reactions that were checked against tabulated enthalpies (of metal halides, carbonyls and RuO₄), all four methods put the way from the gaseous precursor to the film too far uphill, by a mean 1.6 to 1.9 eV a molecule (47% to 57% of the mean size). Their spread doesn't show this error, and how it's shared among the steps is unknown.", "A random 75 early fragments were searched again, about three times as hard and from another seed. In rev-vdW-DF2 that found a state over 0.1 eV lower (3% of a mean formation energy) in 6 of them, by at most 0.8 eV. The larger ones among them had had about 50 to 65 starts on PET-MAD, where later ones have 112."], "first_starts_that_became_something_else_on_PET-MAD": {"Ir(CF2C(O)CHC(CF3)O)* + F*": 3, "Ir(CF3C(O)CHC(CF)O)* + 2 F*": 2, "Ir(CF3C(O)CC(CF3)O)* + H*": 2, "IrH(CF3C(O)CC(CF3)O)*": 1, "others": 1}, "formation_energy_eV": {"reaction": "Ir(solid) + 2 H2O(g) + 5 CH4(g) + 6 HF(g) → Ir(hfac)* + 14.5 H2(g)", "rev-vdW-DF2": 8.21, "r²SCAN+rVV10": 8.42, "optB88-vdW": 7.92, "RPBE": 11.24, "range": "3.32 eV, 37% of their mean size (0.50 eV without RPBE)", "signs": "agree"}, "in_rev-vdW-DF2": {"bonded": "Ir to 5 Ir; C to 1 Ir (×3); O to 1 Ir", "bonds_to_the_slab_Å": {"Ir1–Ir(s)": [2.53, 2.59, 2.67, 2.69, 2.72], "C3–Ir(s)": [2.16], "C4–Ir(s)": [2.19], "C6–Ir(s)": [2.12], "O7–Ir(s)": [2.05]}, "own_bonds_Å": {"Ir1–O2": 1.98, "O2–C3": 1.36, "C3–C4": 1.45, "C4–C6": 1.48, "C6–O7": 1.33, "C6–C8": 1.53, "C8–F9": 1.36, "C8–F10": 1.35, "C8–F11": 1.36, "C3–C12": 1.54, "C12–F13": 1.35, "C12–F14": 1.35, "C12–F15": 1.36}, "bader_charge_e": -0.66, "bader_charges_e": {"Ir1": 0.3, "O2": -0.94, "C3": 0.54, "C4": -0.08, "C6": 0.61, "O7": -0.93, "C8": 1.75, "F9": -0.63, "F10": -0.63, "F11": -0.61, "C12": 1.75, "F13": -0.61, "F14": -0.64, "F15": -0.63}, "work_function_eV": {"clean": 5.53, "with_it": 5.74}, "d_band_centre_of_the_bonded_atoms_when_clean_eV": -2.08, "largest_move_of_a_slab_atom_Å": 0.24, "wavenumbers_cm-1": "32 50 55 58 61 77 103 113 121 144 162 188 223 236 248 301 320 391 408 418 447 474 502 523 543 566 611 661 684 727 774 789 912 975 1029 1066 1074 1104 1107 1178 1210 1247 1314 1401 3052", "poses_and_their_eV_above_it_on_the_structures_mesh": [["Ir to 5 Ir; C to 1 Ir (×3); O to 1 Ir", 0.0], ["Ir to 5 Ir; C to 1 Ir (×2); O to 1 Ir", 0.07], ["Ir to 5 Ir; C to 1 Ir (×2); O to 1 Ir", 0.08]], "structure_Å": "Ir1 0.00 0.00 0.77; O2 -0.84 0.46 2.49; C3 -2.19 0.42 2.32; C4 -3.11 1.52 2.14; H5 -4.15 1.26 2.39; C6 -2.89 2.98 2.13; O7 -1.73 3.51 1.78; C8 -3.77 3.79 3.09; F9 -5.08 3.49 2.94; F10 -3.61 5.12 2.93; F11 -3.43 3.49 4.37; C12 -2.79 -0.79 3.08; F13 -2.67 -0.58 4.41; F14 -4.10 -0.99 2.81; F15 -2.13 -1.95 2.80; Ir(s) -0.13 1.29 -1.41; Ir(s) 0.44 -1.45 -1.34; Ir(s) 2.27 0.36 -0.63; Ir(s) -1.80 -1.90 0.02; Ir(s) -2.51 0.70 0.20; Ir(s) -2.87 3.51 0.07"}, "run_times": ["a search for a fragment's poses with the learned potential PET-MAD (135 atoms): 1,848 s on 16 vCPUs (AMD EPYC).", "relaxations with a learned potential, and not DFT (135 atoms): 23 s on one shared H100.", "rev-vdW-DF2 relaxation of a slab, 5 runs (120 to 135 atoms): 117 to 2,125 s each on 16 vCPUs (AMD EPYC, Intel Xeon).", "rev-vdW-DF2 single point on a slab, with a search for lower electronic states, 4 runs (120 to 135 atoms): 104 to 1,443 s each on 16 vCPUs (AMD EPYC, Intel Xeon).", "r²SCAN+rVV10 single point on a slab, with a search for lower electronic states, 2 runs (120 to 135 atoms): 311 to 533 s each on 16 vCPUs (AMD EPYC, Intel Xeon).", "optB88-vdW single point on a slab, with a search for lower electronic states, 2 runs (120 to 135 atoms): 120 to 223 s each on 16 vCPUs (AMD EPYC, Intel Xeon).", "RPBE single point on a slab, with a search for lower electronic states, 2 runs (120 to 135 atoms): 76 to 107 s each on 16 vCPUs (AMD EPYC, Intel Xeon).", "rev-vdW-DF2 force constants of an adsorbate by finite differences in the DFT code, 3 runs (135 atoms): 1,326 to 2,063 s each on 16 vCPUs (AMD EPYC, Intel Xeon)."]}